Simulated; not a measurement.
{"formula": "Na3Mg2H7", "space_group": "I4/mmm", "property": "relaxed structure and formation energy", "method": {"name": "r²SCAN", "program": "dft", "known_error": "On compounds other than oxides and halides in our tests, it missed measured formation enthalpies by 0.06 eV per atom and volumes by 1.6% on average. Its competing phases and elements may have used any of our builds. Put on one zero, their energies agreed within 0.13 meV per atom in nine of ten, but about one magnetic run in fifty ended in another state."}, "notes": ["A learned potential took the relaxation's first steps, and DFT finished it. No distortion of lower symmetry was looked for, except any that an order of spins or orbitals brings, so the crystal may be unstable against one.", "The hull is built from a list of measured and predicted phases of these elements, in the same method. Most of those were relaxed by a learned potential and then loosely by DFT, which in a few left the potential's cell as it was.", "The formation energy leaves out zero-point energy, which matters with so much hydrogen.", "A label such as Na1 counts that element's sites, in the structure's order.", "The formation energy is relative to bcc Na, hcp Mg and H₂ molecules.", "Our list of phases has no other structure of this formula, so none was compared.", "The gap in r²SCAN is typically 20 to 30% too narrow, by our tests."], "structure": {"cell": {"a": 3.801, "c": 19.632}, "sites": [["Na", "2a", 0, 0, 0], ["Na", "4e", 0, 0, 0.1874], ["Mg", "4e", 0, 0, 0.4013], ["H", "2b", 0, 0, 0.5], ["H", "4e", 0, 0, 0.3016], ["H", "8g", 0, 0.5, 0.0972]], "relaxed_in": "r²SCAN", "before_relaxation": {"source": "a calculated one, made by putting other elements into a structure from the Materials Project or the Crystallography Open Database and relaxing it with the learned potential PET-OMat", "space_group": "I4/mmm", "cell": {"a": 3.848, "c": 19.718}, "sites": [["Na", "2a", 0, 0, 0], ["Na", "4e", 0, 0, 0.1874], ["Mg", "4e", 0, 0, 0.4013], ["H", "2b", 0, 0, 0.5], ["H", "4e", 0, 0, 0.3016], ["H", "8g", 0, 0.5, 0.0972]]}}, "values": {"formation_energy_eV_per_atom": -0.281, "energy_above_hull_meV_per_atom": 16, "cohesive_energy_eV_per_atom": 2.2, "band_gap_eV": 3.8, "gap_is_direct": false, "least_direct_gap_eV": 4.02, "density_g_per_cm3": 1.46, "volume_Å3_per_atom": 11.82, "magnetic_order": "none", "dimensions_of_bonding": 3, "is_polar": false, "nearest_neighbours_Å": {"Mg–H": 1.9, "Na–H": 2.24}, "neighbours": {"Na1": "12 H at 2.69 Å [NaH₁₂ cuboctahedron]", "Na2": "9 H (1 at 2.24, 4 at 2.60 and 4 at 2.70 Å)", "Mg": "6 H (4 at 1.90, 1 at 1.94 and 1 at 1.96 Å) [MgH₆ octahedron]", "H1": "2 Mg at 1.94 Å (180° apart) and 4 Na at 2.69 Å", "H2": "1 Mg at 1.96 Å and 5 Na (1 at 2.24 and 4 at 2.70 Å)", "H3": "2 Mg at 1.90 Å (178° apart) and 4 Na (2 at 2.60 and 2 at 2.69 Å)"}, "shortest_distances_of_other_pairs_Å": {"Na–Mg": 3.2, "Na–Na": 3.64, "Mg–Mg": 3.8}, "lowest_mixture_of_other_formulas": [{"formula": "NaMgH3", "space_group": "Pnma", "share_of_atoms": 0.833, "formation_energy_eV_per_atom": -0.299, "structure_is_from": "the Materials Project"}, {"formula": "NaH", "space_group": "Fm-3m", "share_of_atoms": 0.167, "formation_energy_eV_per_atom": -0.288, "structure_is_from": "the Materials Project"}], "energy_above_that_mixture_meV_per_atom": 16}, "notes_on_the_results": {"notes": ["Through its 12 H, Na1 shares faces with 6 Na and 8 Mg, and corners with 12 Na. Through its 9 H, Na2 shares faces with 5 Na and 4 Mg, edges with 4 Na, and corners with 8 Na and 1 Mg. Through its 6 H, Mg shares faces with 8 Na, and corners with 1 Na and 5 Mg (Mg–H–Mg 178 to 180°).", "No moments survive from a start with parallel spins.", "The band gap is indirect, from the zone-boundary point k = (0, 0, 1) to the zone-boundary point k = (0.5, 0.5, 0.5). The least direct gap lies at a point near k = (0.44, 0, 0.93). Here k is in the reciprocal axes of the conventional cell."]}, "run_times": {"relaxation_and_ground_state": ["The learned potential PET-MAD, first guess at the structure, which DFT may not use (12 atoms): 13 s on 4 vCPUs (AMD EPYC).", "r²SCAN single point, 2 runs (12 atoms): 7 s (256 k-points) and 8 s (72 k-points, spin-polarised) on 4 vCPUs (Intel Xeon).", "r²SCAN relaxation (12 atoms, 72 k-points, 5 steps): 7 s on 4 vCPUs (Intel Xeon).", "r²SCAN single point with band energies, 3 runs (12 atoms, 72 k-points): from 6 s (bands at 21 k-points) to 7 s (bands at 60 k-points) on 4 vCPUs (Intel Xeon), summing to 19 s.", "Together these used 3.6 vCPU-minutes."]}}